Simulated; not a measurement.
{"formula": "BeGa2I4", "space_group": "Cm", "property": "relaxed structure and formation energy", "method": {"name": "r²SCAN+rVV10", "program": "our DFT code"}, "notes": ["The values with spin–orbit coupling rest on a further run, with no atom moved. All the others leave it out. In our tests on six compounds, our DFT code and VASP differed by 0.01 eV per atom on average in the coupling's effect on the formation energy.", "The hull is built from a list of measured and predicted phases of these elements, in the same method. Most of those were relaxed by a learned potential and then loosely by DFT, which in a few left the potential's cell as it was.", "A label such as I1 counts that element's sites, in the structure's order.", "The formation energy is relative to hcp Be, α-Ga and solid I₂.", "Our list of phases has no other structure of this formula, so none was compared.", "The gap of a halide in r²SCAN+rVV10 is typically 25 to 35% too narrow, by our tests."], "caution": "Some of these results are doubtful; see the notes after them.", "structure": {"cell": {"a": 9.223, "b": 8.288, "c": 6.713, "beta": 110.69}, "sites": [["Be", "2a", 0, 0, 0], ["Ga", "4b", 0.1426, 0.2834, 0.4412], ["I", "2a", 0.2697, 0, 0.2522], ["I", "2a", 0.8518, 0, 0.2372], ["I", "4b", 0.4582, 0.2507, 0.811]], "relaxed_in": "r²SCAN+rVV10", "before_relaxation": {"source": "a calculated one from the Alexandria database", "space_group": "Cm", "cell": {"a": 8.895, "b": 9.869, "c": 6.678, "beta": 112.68}, "sites": [["Be", "2a", 0, 0, 0], ["Ga", "4b", 0.0773, 0.2441, 0.4105], ["I", "2a", 0.2828, 0, 0.2857], ["I", "2a", 0.8252, 0, 0.207], ["I", "4b", 0.4596, 0.29, 0.8072]]}}, "values": {"formation_energy_eV_per_atom": -0.39, "energy_above_hull_meV_per_atom": 102, "cohesive_energy_eV_per_atom": 2.64, "band_gap_eV": 2.32, "gap_is_direct": false, "least_direct_gap_eV": 2.8, "density_g_per_cm3": 4.54, "volume_Å3_per_atom": 34.29, "magnetic_order": "none", "formation_energy_with_spin_orbit_eV_per_atom": -0.376, "band_gap_with_spin_orbit_eV": 2.27, "least_direct_gap_with_spin_orbit_eV": 2.59, "dimensions_of_bonding": 3, "is_polar": true, "nearest_neighbours_Å": {"Be–I": 2.38, "Ga–I": 3.09}, "neighbours": {"Be": "4 I (2 at 2.38, 1 at 2.44 and 1 at 2.47 Å) [BeI₄ tetrahedron, angles 102 to 120°]", "Ga": "6 I at 3.09 to 3.68 Å, 1 Ga at 3.59 Å and 1 Be at 3.64 Å [1 more I at 3.97 Å]", "I1": "1 Be at 2.47 Å and 4 Ga (2 at 3.09 and 2 at 3.68 Å)", "I2": "1 Be at 2.44 Å and 4 Ga (2 at 3.27 and 2 at 3.46 Å)", "I3": "1 Be at 2.38 Å and 2 Ga at 3.10 and 3.48 Å"}, "lowest_mixture_of_other_formulas": [{"formula": "BeI2", "space_group": "I4_1/acd", "share_of_atoms": 0.429, "formation_energy_eV_per_atom": -0.65, "structure_is_from": "the Materials Project"}, {"formula": "GaI2", "space_group": "C2/m", "share_of_atoms": 0.429, "formation_energy_eV_per_atom": -0.499, "structure_is_by_analogy": true}, {"formula": "Ga", "share_of_atoms": 0.143}], "energy_above_that_mixture_meV_per_atom": 102}, "notes_on_the_results": {"notes": ["DFT reaches this structure both by itself and after a learned potential has taken the relaxation's first steps. No distortion of lower symmetry was looked for, except any that an order of spins or orbitals brings, so the crystal may be unstable against one.", "The crystal's relaxation moved far from the starting structure.", "Through its 4 I, Be shares edges with 2 Ga, and corners with 8 Ga. Through its 6 I, Ga shares faces with 2 Ga, edges with 1 Be and 2 Ga, and corners with 4 Be and 4 Ga (Ga–I–Ga 132 to 134°).", "The GaI₂ in the mixture lies 15 meV per atom below a measured form, which is in space group R3c (COD 1537330).", "No moments survive from a start with parallel spins.", "The band gap is indirect, from the zone-boundary point k = (1, 0, 0) to a point near k = (0.17, 0, 0.19). The least direct gap lies at a point near k = (0, 0.62, 0.5). Here k is in the reciprocal axes of the conventional cell."], "on_the_method": {"known_error": "On compounds with a large volume per atom in our tests, it missed measured formation enthalpies by 0.06 eV per atom and volumes by 1.7% on average. Its competing phases and elements may have used any of our builds. Put on one zero, their energies agreed within 0.13 meV per atom in nine of ten, but about one magnetic run in fifty ended in another state."}}, "run_times": {"relaxation_and_ground_state": ["The learned potential PET-MAD, first guess at the structure, which DFT may not use (7 atoms): 12 s on 4 vCPUs (AMD EPYC).", "Our DFT code, r²SCAN+rVV10 single point, 3 runs (7 atoms): from 13 s (36 k-points) to 23 s (45 k-points, spin-polarised) on 4 vCPUs (Intel Xeon), summing to 56 s.", "Our DFT code, r²SCAN+rVV10 relaxation, 3 runs (7 atoms): from 31 s (3×3×3 k-mesh, 8 steps) to 54 s (45 k-points, 12 steps) on 4 vCPUs (Intel Xeon), summing to 2.0 min.", "Our DFT code, r²SCAN+rVV10 relaxation (7 atoms, 180 k-points, 6 steps): 22 s on 16 vCPUs (Intel Xeon).", "Our DFT code, r²SCAN+rVV10 single point with band energies (7 atoms, 45 k-points, bands at 106 k-points): 17 s on 16 vCPUs (Intel Xeon).", "Our DFT code, r²SCAN+rVV10 single point with band energies, 2 runs (7 atoms, 45 k-points): 27 s (bands at 25 k-points) and 36 s (bands at 47 k-points) on 4 vCPUs (Intel Xeon).", "Our DFT code, r²SCAN+rVV10+SOC single point with band energies (7 atoms, 36 k-points, bands at 12 k-points): 17 s on 16 vCPUs (Intel Xeon).", "Together these used 32 vCPU-minutes."]}}